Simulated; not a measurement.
{"formula": "CaLaIn", "space_group": "P6_3/mmc", "property": "relaxed structure and formation energy", "method": {"name": "r²SCAN", "program": "dft", "known_error": "On alloys and other crystals with few anions or none in our tests, it missed measured formation enthalpies by 0.05 eV per atom and volumes by 1.5% on average. Its competing phases and elements may have used one too. Put on one zero, their energies agreed within 0.13 meV per atom in nine of ten, but about one magnetic run in fifty ended in another state."}, "notes": ["A learned potential took the relaxation's first steps, and DFT finished it. No distortion of lower symmetry was looked for, except any that an order of spins or orbitals brings, so the crystal may be unstable against one.", "The hull is built from a list of measured and predicted phases of these elements, in the same method. Most of those were relaxed by a learned potential and then loosely by DFT, which in a few left the potential's cell as it was.", "The states at the Fermi level are averaged over about 0.1 eV.", "The formation energy is relative to fcc Ca, double hcp La and tetragonal In.", "Our list of phases has no other structure of this formula, so none was compared."], "structure": {"cell": {"a": 5.603, "c": 7.108}, "sites": [["Ca", "2a", 0, 0, 0], ["La", "2c", "1/3", "2/3", 0.25], ["In", "2d", "1/3", "2/3", 0.75]], "relaxed_in": "r²SCAN", "before_relaxation": {"source": "a calculated one from the Open Quantum Materials Database", "space_group": "P6_3/mmc", "cell": {"a": 5.605, "c": 7.066}, "sites": [["Ca", "2a", 0, 0, 0], ["La", "2c", "1/3", "2/3", 0.25], ["In", "2d", "1/3", "2/3", 0.75]]}}, "values": {"formation_energy_eV_per_atom": -0.569, "energy_above_hull_meV_per_atom": 0, "cohesive_energy_eV_per_atom": 3.37, "band_gap_eV": 0.0, "states_at_fermi_level_per_eV_per_atom": 0.15, "unenhanced_sommerfeld_coefficient_mJ_per_K2_per_mol_of_atoms": 0.36, "density_g_per_cm3": 5.05, "volume_Å3_per_atom": 32.21, "magnetic_order": "none", "dimensions_of_bonding": 3, "is_polar": false, "nearest_neighbours_Å": {"La–In": 3.24, "Ca–Ca": 3.55}, "neighbours": {"Ca": "2 Ca at 3.55 Å, 6 La at 3.69 Å and 6 In at 3.69 Å", "La": "5 In (3 at 3.24 and 2 at 3.55 Å) and 6 Ca at 3.69 Å", "In": "5 La (3 at 3.24 and 2 at 3.55 Å) and 6 Ca at 3.69 Å"}, "lowest_mixture_of_other_formulas": [{"formula": "CaLa3In2", "space_group": "Pmm2", "share_of_atoms": 0.545, "formation_energy_eV_per_atom": -0.528, "structure_is_from": "Alexandria"}, {"formula": "Ca8In3", "space_group": "P-1", "share_of_atoms": 0.333, "formation_energy_eV_per_atom": -0.423, "structure_is_from": "the Materials Project"}, {"formula": "LaIn", "space_group": "I4/mmm", "share_of_atoms": 0.121, "formation_energy_eV_per_atom": -0.66, "structure_is_from": "our own calculations"}], "energy_above_that_mixture_meV_per_atom": -60}, "notes_on_the_results": {"notes": ["The relaxed crystal is itself among the listed phases, one from OQMD.", "No lower state came from starting with parallel spins.", "It has no gap, as the valence and conduction bands overlap, by at least 0.22 eV."]}, "run_times": {"relaxation_and_ground_state": ["The learned potential PET-MAD, first guess at the structure, which DFT may not use (6 atoms): 16 s on 4 vCPUs (Intel Xeon).", "r²SCAN single point, 5 runs (6 atoms): from 8 s (245 k-points, light settings) to 15 s (567 k-points) on 4 vCPUs (AMD EPYC), summing to 61 s.", "r²SCAN relaxation (6 atoms, 294 k-points, 5 steps): 17 s on 4 vCPUs (AMD EPYC).", "r²SCAN single point with band energies, 3 runs (6 atoms, 294 k-points): from 12 s (bands at 31 k-points) to 18 s (bands at 114 k-points) on 4 vCPUs (AMD EPYC), summing to 43 s.", "r²SCAN single point with band energies (6 atoms, 294 k-points, bands at 312 k-points): 8 s on 16 vCPUs (AMD EPYC).", "Together these used 11 vCPU-minutes."]}}